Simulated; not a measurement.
{"subject": "Segregation of C as an interstitial to the coincidence interface of tetragonal WSi2(110) with Ti-terminated TiN(111)", "series": ["Guests as interstitials at the coincidence interface of tetragonal WSi2(110) with Ti-terminated TiN(111), in which the guest changes", "C as an interstitial at the interfaces of WSi2 (C11b), in which the other material or the faces that meet changes"], "method": "Plane-wave PAW r²SCAN, at a cutoff of 510 eV, with no spin–orbit coupling, zero-point energy or entropy. The periodic cell has 135 sites and one guest for every 0.71 nm² of the interface, 9.0 Å from its images. Its size is fixed, and its second interface, whose atoms are held, is 13.6 Å away across the WSi2. The learned potential PET-MAD proposed forms at the interface from 66 starts. r²SCAN relaxed 6 of those forms, mostly the likeliest to be lowest. The perfect crystal, in a cell of 81 sites, was searched likewise. Throughout, the perfect crystal included, the guest is an added atom. It may prefer another sort of site, which isn't compared here. A guest beside a vacancy wasn't tried, and a large one may lie lower there. Nor was it tried on the sites of the TiN or inside that, where it may lie lower. Relaxations ran to 0.015 eV/Å, looser than the program's default, on 6 k-points with a Gaussian smearing of 0.25 eV. Each energy is a single point on 35 k-points, at a smearing of 0.15 eV, with a search for lower electronic states, extrapolated to no smearing. In those the program solves a few k-points and interpolates to the rest, which isn't its default, and the search's trials take a coarser mesh. The other cells' meshes are about as dense. The other methods are such single points on r²SCAN's lowest structures, scaled to their own volume of WSi2: PBEsol (480 eV, lengths × 0.9988) and RPBE (480 eV, lengths × 1.011). Neighbours are an element's atoms up to 1.25 times as far as its nearest. A segregation energy is a form's energy less that of the guest's lowest form in the perfect crystal, so a negative one means that the interface binds it. The perfect crystal's two low forms were also relaxed in r²SCAN in a cell of 432 sites, where that method puts the other one lower. That changes its lowest energy by -0.09 eV in r²SCAN, -0.08 eV in PBEsol and -0.11 eV in RPBE, and the segregation energies count from there. Whether the guest would dissolve or precipitate isn't tested.", "known_errors": "In our tests on 6 cases at interfaces, twice the area moved the lowest segregation energy by 0.04 eV on average (8% of the mean size, and at most 0.11 eV), and the change in the work of separation by 0.07 eV on average (8% of the mean size, and at most 0.18 eV). Harder searches on other potentials found a form over 0.05 eV lower, in the bulk or at the interface, in none of 20 random cases, and on the faces in 4 of 20. None of those tests had a compound wire or SiO2. An added guest in a conducting compound has many forms. In MoSi2 and WSi2 a defect's energy can converge slowly with the cell's size. So a weak binding's sign may differ at a lower coverage. ", "lab_check": "Too few measurements could be compared to pass or fail our segregation energies at interfaces. Against the only one, a loosely measured enthalpy at Al's interface with Al₂O₃, r²SCAN bound the guest too weakly, by 57% of the measured size.", "clean_interface": {"method": "r²SCAN", "surface_cells_of_wire_and_partner": [4, 9], "angle_between_their_shortest_lattice_vectors_deg": 0.2, "wire_strain_percent": 0, "partner_principal_strains_percent": [1.2, 0.4], "wire_thickness_A": 13.6, "partner_thickness_A": 9.6, "wire_atoms_in_a_full_layer": 12, "wire_atoms_added_at_the_interface": 0, "wires_outer_layers": [{"atoms": 12, "spacing_from_the_partners_first_layer_A": 2.34}], "pairs_across_the_interface": {"Si-N": {"shortest_A": 3.49}, "Si-Ti": {"shortest_A": 2.46, "within_3.25_A": {"pairs_per_nm2": 19.7, "mean_A": 2.66}}, "W-N": {"shortest_A": 3.62}, "W-Ti": {"shortest_A": 2.55, "within_3.86_A": {"pairs_per_nm2": 26.8, "mean_A": 3.32}}}, "work_of_separation_J_m2": 4.49, "work_of_parting_one_layer_within_the_wire_J_m2": 4.3, "found_by": "learned potentials' searches over translations and the number of the wire's formula units, with the lowest forms relaxed in r²SCAN. The orientation and termination were chosen, and the interface was kept sharp."}, "in_the_perfect_crystal": [{"form": "interstitial", "r²SCAN": {"nearest_site_of_the_clean_cell_A": 1.63, "guest_to_neighbours_A": {"Si": [1.83, 1.83, 1.95], "W": [2.01, 2.19]}, "guest_Voronoi_volume_A3": 8.4, "largest_move_of_the_host_A": 0.24, "guest_Bader_charge_e": -2.63}}, {"form": "interstitial", "r²SCAN": {"nearest_site_of_the_clean_cell_A": 1.61, "guest_to_neighbours_A": {"W": [1.89, 1.89], "Si": [2.12, 2.12, 2.12, 2.12]}, "guest_Voronoi_volume_A3": 8.6, "largest_move_of_the_host_A": 0.28, "guest_Bader_charge_e": -2.21, "above_the_lowest_eV": 0.1}}], "at_the_interface": [{"form": "interstitial, 0.2 Å from the plane", "such_places_per_nm2": 2.82, "r²SCAN": {"nearest_site_of_the_clean_cell_A": 1.32, "guest_to_neighbours_A": {"Si": [1.84, 1.91], "Ti": [2.12, 2.27, 2.34], "W": [2.46, 2.47]}, "guest_Voronoi_volume_A3": 9.5, "largest_move_of_the_host_A": 0.52, "guest_Bader_charge_e": -2.49, "segregation_energy_eV": -3.81}}, {"form": "interstitial, 0.3 Å from the plane", "such_places_per_nm2": 2.82, "r²SCAN": {"nearest_site_of_the_clean_cell_A": 1.39, "guest_to_neighbours_A": {"Si": [1.83, 1.89], "Ti": [2.1, 2.32, 2.36], "W": [2.43, 2.45]}, "guest_Voronoi_volume_A3": 9.4, "largest_move_of_the_host_A": 0.45, "guest_Bader_charge_e": -2.48, "segregation_energy_eV": -3.56}}, {"form": "interstitial, on the plane", "such_places_per_nm2": 2.82, "r²SCAN": {"nearest_site_of_the_clean_cell_A": 1.61, "guest_to_neighbours_A": {"Si": [1.83], "Ti": [2.01, 2.05, 2.23], "W": [2.1]}, "guest_Voronoi_volume_A3": 9.1, "largest_move_of_the_host_A": 0.23, "guest_Bader_charge_e": -2.15, "segregation_energy_eV": -3.53}}, {"form": "interstitial, on the plane", "such_places_per_nm2": 2.82, "r²SCAN": {"nearest_site_of_the_clean_cell_A": 1.66, "guest_to_neighbours_A": {"Si": [1.87, 2.13], "Ti": [2.0, 2.02, 2.39], "W": [2.06]}, "guest_Voronoi_volume_A3": 9.1, "largest_move_of_the_host_A": 0.21, "guest_Bader_charge_e": -2.26, "segregation_energy_eV": -3.49}}, {"form": "interstitial, on the plane", "such_places_per_nm2": 2.82, "r²SCAN": {"nearest_site_of_the_clean_cell_A": 1.72, "guest_to_neighbours_A": {"Ti": [1.92, 2.14, 2.15], "Si": [1.92], "W": [1.99]}, "guest_Voronoi_volume_A3": 9.2, "largest_move_of_the_host_A": 0.28, "guest_Bader_charge_e": -2.01, "segregation_energy_eV": -3.47}}, {"form": "interstitial, on the plane", "such_places_per_nm2": 1.41, "r²SCAN": {"nearest_site_of_the_clean_cell_A": 1.4, "guest_to_neighbours_A": {"Si": [1.85, 1.97], "Ti": [2.04, 2.24, 2.25], "W": [2.49, 2.49]}, "guest_Voronoi_volume_A3": 9.4, "largest_move_of_the_host_A": 0.45, "guest_Bader_charge_e": -2.42, "segregation_energy_eV": -3.41}}], "lowest_form": {"segregation_energy_eV": {"r²SCAN": -3.81, "PBEsol": -3.52, "RPBE": -3.28}, "agreement": "The methods agree on the sign. In r²SCAN, PBEsol and RPBE the interface binds the guest. They span 0.53 eV, or 14% of the largest."}, "cohesion": {"method": "The cell is parted between its two materials by 13 Å of vacuum, with a dipole correction, and relaxed. The change in the work of separation is the guest's energy on the faces less that in its lowest form at the interface (Rice and Wang's measure), so a positive one strengthens it and a negative one embrittles it. This is ideal brittle parting, with no plasticity, and it matters only as far as the guest gathers there. r²SCAN relaxed 3 of the potential's forms on the faces. The two materials stay joined at the cell's second interface.", "lab_check": "This sort missed its lab check, of the sign of a guest's effect on adhesion. With the guest in the lowest form that counted on either face, r²SCAN (in some cases r²SCAN+rVV10) had the right sign in 12 of 13 cases where it lowers a measured adhesion, and in 6 of 11 where it raises one (3 of 11 before we found values on oxides' faces unsound, and stopped counting them). With the guest kept on the wire's face those were 9 of 13 and 9 of 11. Most of the measurements are loose, and a bare face can be far more reactive than a real one.", "doubts": ["Some of these results are doubtful; see the notes after them."], "with_the_guest_on_the_face_of_the_wire": {"form": "added, 0.8 Å beyond the outermost plane of the face of WSi2", "r²SCAN": {"guest_to_neighbours_A": {"Si": [1.78, 1.78], "W": [2.36, 2.36]}, "largest_move_of_the_host_A": 0.28, "guest_Bader_charge_e": -2.32, "change_in_work_function_eV": 0.4, "segregation_energy_eV": -4.67}, "change_in_work_of_separation_eV_per_guest": {"r²SCAN": -0.87, "PBEsol": -0.66, "RPBE": -0.89}, "at_this_coverage": {"r²SCAN": {"J_m2": -0.2, "percent_of_the_clean_work": -4.4}}, "agreement": "The methods agree on the sign. In r²SCAN, PBEsol and RPBE it lowers the work of this parting, which isn't the easiest. They span 0.23 eV, or 26% of the largest."}, "with_the_guest_on_the_face_of_the_other_material": {"form": "added, 1.2 Å beyond the outermost plane of the face of TiN", "r²SCAN": {"guest_to_neighbours_A": {"Ti": [1.98, 1.98, 1.98]}, "largest_move_of_the_host_A": 0.13, "guest_Bader_charge_e": -1.56, "change_in_work_function_eV": 0.28, "segregation_energy_eV": -4.75}, "change_in_work_of_separation_eV_per_guest": {"r²SCAN": -0.95, "PBEsol": -0.77, "RPBE": -1.04}, "at_this_coverage": {"r²SCAN": {"J_m2": -0.21, "percent_of_the_clean_work": -4.8}}, "agreement": "The methods agree on the sign. In r²SCAN, PBEsol and RPBE it lowers the work of separation of the interface. They span 0.27 eV, or 26% of the largest."}, "notes_on_the_results": {"doubts": ["In r²SCAN, PBEsol and RPBE, on the faces, the cell without the guest is magnetic, and the guest can change its moments.", "The clean WSi2 parts more easily within itself, so this isn't where the joint would break, and its own atoms may also gain by staying on the other face."]}}, "structure": {"about": "The lowest form at the interface, relaxed in r²SCAN, in Å, from the guest outwards. The interface is normal to z.", "cell": [[9.029, 0.0, 0.0], [4.46, 7.851, 0.0], [1.113, 0.648, 23.214]], "atoms": "C 0.00 0.00 0.00; Si -1.22 0.84 -1.09; Si 1.26 -0.84 -1.17; Ti 1.42 -0.73 1.40; Ti -1.61 -0.74 1.42; Ti -0.13 1.85 1.44; W 1.15 1.93 -1.00; W -1.03 -1.99 -1.03; N -0.12 -1.62 2.56; N 1.37 1.00 2.56; N -1.62 0.98 2.59; Si -3.27 -0.71 -0.83; Si 0.08 1.30 -3.24; Si -1.05 3.26 -0.79; Si 0.07 -1.35 -3.27; Si 3.40 0.57 -0.82; Si 1.22 -3.28 -0.81; Ti -0.12 -3.40 1.43; Ti 2.91 1.90 1.40; Ti -0.15 0.12 3.80; W -2.19 -0.02 -3.22; Ti -3.12 1.87 1.59; W 2.34 -0.03 -3.22; W -3.41 1.96 -0.96; N 2.90 -1.62 2.59; N -3.15 -1.62 2.54; N -0.17 3.62 2.56; Si -2.21 2.60 -3.19; Si -2.15 -2.64 -3.25; Si 2.32 2.58 -3.19; Ti 1.37 -2.50 3.79; Ti 2.87 0.13 3.78; Ti -1.65 -2.49 3.73; Si -3.27 -3.30 -1.14; Si 2.37 -2.66 -3.20; Ti -3.14 -3.38 1.34; Si 3.37 3.32 -0.84; Ti 1.34 2.75 3.72; Ti -3.15 0.12 3.79; Ti -4.67 -0.70 1.43; Ti -1.66 2.74 3.80; W 0.10 -3.96 -3.21; N 4.37 1.00 2.61; N 1.35 -0.74 5.02; N 2.84 3.62 2.57; N -1.65 -0.74 5.01; N -0.17 1.86 5.01; Si -1.04 0.61 -5.48; Si -4.42 -1.34 -3.20; Si 1.25 -0.69 -5.49; Si 4.58 1.28 -3.18; W -1.01 -2.00 -5.49; W 1.23 1.92 -5.48; W -5.53 -2.00 -0.98; N -0.14 -3.35 5.01; N 2.83 1.87 5.01; N -3.18 1.88 5.04; Ti 4.34 2.75 3.79; Si -3.27 -0.69 -5.50; Ti -4.64 -2.49 3.72; Ti -0.17 -1.61 6.26; Si -1.04 3.24 -5.50; Ti 1.32 1.01 6.25; Si 1.25 -3.32 -5.47; Si 3.49 0.61 -5.48; Ti -1.70 1.01 6.30; W -3.29 1.92 -5.47; W -4.41 -3.96 -3.24; N -3.15 -3.36 4.97; N -4.68 -0.74 5.01; Ti 2.84 -1.61 6.25; Ti -3.17 -1.59 6.21; Ti -6.17 -3.36 1.44; Ti -0.22 3.61 6.21; Si -3.27 -3.32 -5.49; Si 3.48 3.23 -5.48; N 5.85 3.63 2.60; N -0.19 0.14 7.47; Ti 4.34 1.01 6.28; Ti 2.82 3.62 6.21; Si 0.13 1.27 -7.76; Si 0.13 -1.37 -7.75; N -1.66 -2.47 7.39; N 2.81 0.13 7.46; N 1.33 -2.48 7.47; N 1.29 2.73 7.40; W -5.53 -2.00 -5.48; W -2.12 -0.05 -7.75; W 2.39 -0.05 -7.74; N -3.20 0.13 7.46; N -1.71 2.76 7.46; Si -2.15 2.56 -7.74; Si -2.11 -2.67 -7.75; Si 2.36 2.56 -7.76; Si 2.42 -2.67 -7.76; N -6.17 -3.35 5.01; W 0.16 -3.98 -7.75; Ti -1.71 -0.76 8.61; Ti 1.31 -0.74 8.69; Ti -0.20 1.91 8.62; Si -4.38 -1.37 -7.76; N 4.30 2.76 7.46; N -4.71 -2.47 7.40; Si 4.65 1.27 -7.74; Ti 2.79 1.89 8.57; Ti -0.20 -3.35 8.61; Ti 5.81 3.62 6.30; Ti -3.18 -3.36 8.36; Ti 4.33 -0.75 8.57; Ti 2.87 -3.36 8.62; W -4.35 -3.98 -7.75; Si 1.31 -0.71 -9.97; Si -0.97 0.59 -10.03; W -0.97 -2.04 -9.99; W 1.27 1.90 -10.02; Si -3.22 -0.72 -10.03; Si 3.53 0.58 -9.98; Ti 5.83 1.89 8.67; Si -0.98 3.21 -10.07; Si 1.32 -3.34 -10.03; W -3.22 1.91 -9.99; W -0.96 0.58 10.98; Si -0.87 -2.01 10.83; Si 1.33 1.81 10.83; Si -3.21 -3.34 -10.08; Si 3.52 3.21 -10.04; Si 1.33 -0.73 11.16; Si -3.23 -0.71 10.85; Si -1.00 3.17 10.86; W 1.33 -3.36 10.98; Si 3.54 -1.99 10.83; W 3.57 0.58 11.00; W -5.47 -2.03 -10.02; Si 3.55 3.15 10.85; W -3.18 -3.35 10.92; Si 5.79 1.87 11.14"}, "run_times": ["relaxations with the learned potential PET-MAD, which propose the guest's sites, 3 runs (81 to 135 atoms): 133 to 344 s each on 16 vCPUs (AMD EPYC).", "r²SCAN relaxation, 14 runs (81 to 136 atoms): 79 to 523 s each on 8 vCPUs (AMD EPYC, Intel Xeon).", "r²SCAN single point, with a search for lower electronic states, in the DFT code, 5 runs (81 to 82 atoms): 336 to 524 s each on 8 vCPUs (AMD EPYC, Intel Xeon).", "PBEsol stresses of the perfect crystal, for its lattice, in the DFT code (3 atoms): 22 s on 16 vCPUs (AMD EPYC).", "PBEsol single point, with a search for lower electronic states, in the DFT code, 4 runs (81 to 82 atoms): 93 to 263 s each on 8 vCPUs (AMD EPYC, Intel Xeon).", "RPBE stresses of the perfect crystal, for its lattice, in the DFT code (3 atoms): 25 s on 16 vCPUs (AMD EPYC).", "RPBE single point, with a search for lower electronic states, in the DFT code, 4 runs (81 to 82 atoms): 153 to 252 s each on 8 vCPUs (AMD EPYC, Intel Xeon).", "r²SCAN single point, with a search for lower electronic states, in the DFT code, 7 runs (135 to 136 atoms): 530 to 614 s each on 16 vCPUs (AMD EPYC).", "PBEsol single point, with a search for lower electronic states, in the DFT code, 4 runs (135 to 136 atoms): 25 to 69 s each on one H200.", "PBEsol single point, with a search for lower electronic states, in the DFT code (135 atoms): 356 s on 16 vCPUs (AMD EPYC).", "RPBE single point, with a search for lower electronic states, in the DFT code, 4 runs (135 to 136 atoms): 27 to 63 s each on one H200.", "RPBE single point, with a search for lower electronic states, in the DFT code (135 atoms): 429 s on 16 vCPUs (AMD EPYC).", "r²SCAN relaxation, 4 runs (135 to 136 atoms): 695 to 2,493 s each on 16 vCPUs (AMD EPYC, Intel Xeon).", "r²SCAN relaxation (135 atoms): 49 s on one H200.", "r²SCAN single point, with a search for lower electronic states, in the DFT code, 3 runs (135 to 136 atoms): 134 to 182 s each on one H200.", "r²SCAN single point, with a search for lower electronic states, in the DFT code, in which at least one calculation stopped for want of memory (136 atoms): 3,232 s on 16 vCPUs (AMD EPYC).", "r²SCAN relaxation, 2 runs (433 atoms): 15 to 18 s each on one H100.", "r²SCAN single point, with a search for lower electronic states, in the DFT code, 3 runs (432 to 433 atoms): 44 to 61 s each on one H100.", "PBEsol single point, with a search for lower electronic states, in the DFT code, 3 runs (432 to 433 atoms): 25 to 32 s each on one H100.", "RPBE single point, with a search for lower electronic states, in the DFT code, 3 runs (432 to 433 atoms): 25 to 35 s each on one H100."]}